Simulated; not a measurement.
{"formula": "K3Sr2NpO6", "space_group": "C2/m", "property": "electric field gradients and quadrupole couplings", "method": {"name": "r²SCAN+U (U = 1 eV on Np)", "program": "dft", "known_error": "In our tests on 74 crystals, none a known magnet or with a U, 83 quadrupole couplings lay typically 10% from the measured ones, but small ones can be far off, and in four salts with nearly degenerate d orbitals Fe's Mössbauer splittings were mostly 1.6 to 3 times too large."}, "notes": ["The gradients are for atoms at rest. Vzz is the tensor's principal value of largest size. A coupling is the size of eQVzz/h, for the isotope's tabulated quadrupole moment Q (Stone, IAEA, INDC(NDS)-0833, 2021). A site's number counts its element's sites in the structure's order.", "Spin–orbit coupling is left out, which can move the gradients at and beside Np. In our tests it moved some heavy elements' by next to nothing, and Bi's in Bi₂Se₃ by over half.", "The gradients are those of the magnetic state, whose order, uneven filling of the orbitals or slight distortion can give a site a gradient or an asymmetry that the structure's symmetry forbids. Where it makes a site's atoms differ, the largest is given. An NQR line leaves out the hyperfine field of that order, which would split it.", "The remaining notes are on the crystal's structure and ground state.", "The ground state's moments on neptunium are the spins alone, without the orbital moments that spin–orbit coupling brings. The real moments on neptunium, and their order, may be quite different, or they may vanish.", "With spin–orbit coupling a gap in r²SCAN+U is usually too narrow, so it needn't be nearer the real one than the gap without.", "r²SCAN+U can choose the wrong magnetic order, or give one to a crystal that really has none."], "caution": "The crystal's structure or ground state is in some doubt; see the notes after the results.", "values": {"sites": {"K1": {"Vzz_1e21_V_per_m2": -4.74, "asymmetry": 0.45, "Vzz_axis": "at 35° to its shortest bond (to O)", "isotope": "39K", "quadrupole_coupling_size_MHz": 6.92, "highest_NQR_line_MHz": 3.57}, "K2": {"Vzz_1e21_V_per_m2": -3.3, "asymmetry": 0.14, "Vzz_axis": "along c", "isotope": "39K", "quadrupole_coupling_size_MHz": 4.81, "highest_NQR_line_MHz": 2.41}, "Sr": {"Vzz_1e21_V_per_m2": 8.45, "asymmetry": 0.04, "isotope": "87Sr", "quadrupole_coupling_size_MHz": 62.3, "highest_NQR_line_MHz": 10.4}, "Np": {"Vzz_1e21_V_per_m2": null}, "O1": {"Vzz_1e21_V_per_m2": 1.75, "asymmetry": 0.12, "isotope": "17O", "quadrupole_coupling_size_MHz": 1.08, "highest_NQR_line_MHz": 0.324}, "O2": {"Vzz_1e21_V_per_m2": 1.7, "asymmetry": 0.57, "isotope": "17O", "quadrupole_coupling_size_MHz": 1.05, "highest_NQR_line_MHz": 0.299}}}, "structure": {"cell": {"a": 6.287, "b": 10.838, "c": 6.517, "beta": 108.7}, "sites": [["K", "2a", 0, 0, 0], ["K", "4g", 0, 0.333, 0], ["Sr", "4h", 0, 0.1669, 0.5], ["Np", "2d", 0, 0.5, 0.5], ["O", "4i", 0.2734, 0, 0.6907], ["O", "8j", 0.2119, 0.3548, 0.6943]], "relaxed_in": "r²SCAN+U (U = 1 eV on Np)", "starting_structure": "a calculated one from the Alexandria database"}, "ground_state": {"method": "r²SCAN+U", "program": "dft", "energy_above_hull_meV_per_atom": 0, "magnetic_order": "ferromagnetic", "kind_of_order_is_decided_in_this_method": false}, "notes_on_the_results": {"notes": ["In 10²¹ V/m², Vzz comes out as +18.2 (asymmetry 0.49) at Np. That isn't given as a value, since the f shell may be partly filled, and this calculation can't be relied on for which of its orbitals are filled.", "The remaining notes are on the crystal's structure and ground state.", "The magnetic order is undecided, since the lowest states are too close to rank with confidence.", "The gap depends on the order: in r²SCAN+U and on the same k-points, another state, with opposed spins and no net moment, has a gap that is 0.08 eV wider.", "The electrons with a U may settle in several states, and this is the lowest that a search found in this cell."]}, "run_times": {"this_property": ["r²SCAN+U single point with electric field gradients (12 atoms, 192 k-points, spin-polarised): 32 s on 16 vCPUs (Intel Xeon)."]}}